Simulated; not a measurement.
{"formula": "ScGe", "space_group": "Cmcm", "property": "lattice thermal conductivity", "of": {"temperature_K": 600}, "method": {"name": "the phonons' Boltzmann equation with three-phonon, four-phonon and isotope scattering but none by electrons, and wave-like tunnelling between branches, on forces from r²SCAN", "program": "The DFT code, phono3py 4.13 and FourPhonon 1.3, with our own scripts for the force constants", "known_error": "In our test on six metals, against the lattice's part in published calculations that have the electrons' scattering, three came within 15% and three were about 2 to 4 times too high, and four carbides and nitrides that we checked for their high values were 4 to 9 times too high."}, "notes": ["The conductivity is a mean over directions, for the perfect lattice as it is at 0 K, whether or not that survives to this temperature.", "The force constants were fitted to the forces in 128 randomly displaced supercells, without the long-range forces of Born charges, which need a gap.", "In r²SCAN the crystal has no gap, or one of under 0.1 eV. Heat that electrons carry, which is most of a good metal's, is left out, and so is their scattering of phonons. In our test, InAs, InSb and black phosphorus, whose calculated gaps are under 0.1 eV, came within 13% of their measured conductivities. Cu, TiC and θ-TaN came within 15% of the lattice's part in published calculations that have that scattering, but W was 4 times as high. Al was about 2 to 3.5 times as high as published even without it.", "The strongest bonds set the cubic forces' share, which says little of a loosely held atom.", "The carriers' medians are weighted by the heat that each mode carries, and that of the free path needn't be the product of the other two. These medians follow whichever modes still carry the heat, so more scattering can raise them.", "Branches are counted from the lowest at each wavevector.", "The phonons' mesh has 3,570 wavevectors, and a listed mode's share of the heat is that of all its equivalent wavevectors together. The modes nearest Γ also stand for the longer waves that the mesh misses, so their shares, and those of the lowest frequencies, depend on the mesh. The four-phonon rates are sampled at random, so the lifetime and share of a mode that is scattered mostly that way can be far off.", "Tunnelling between branches is in the conductivity, and is left out of the shares of the heat and of the medians. Tunnelling isn't calculated again for any figure in grains, with one isotope or without four-phonon scattering.", "The grains' walls are taken to scatter every phonon.", "The heat capacity and the diffusivity too are the vibrations' alone.", "The supercells' electrons are smeared by 0.2 eV, which weakens any anomaly that comes from the Fermi surface.", "Wavevectors q are in the reciprocal axes of the conventional cell."], "structure": {"cell": {"a": 4.013, "b": 10.085, "c": 3.767}, "sites": [["Sc", "4c", 0, 0.1364, 0.25], ["Ge", "4c", 0, 0.4102, 0.25]], "relaxed_in": "r²SCAN", "starting_structure": "a calculated one from the Materials Project"}, "values": {"conductivity_W_per_m_K": 7.9, "conductivity_by_axis_W_per_m_K": {"a": 9.1, "b": 5.5, "c": 9.2}, "isotopically_pure_conductivity_W_per_m_K": 8.2, "conductivity_in_100_nm_grains_W_per_m_K": 6.2, "lattice_thermal_diffusivity_mm2_per_s": 3.7, "isochoric_heat_capacity_MJ_per_m3_K": 2.13, "heat_carriers": {"median_free_path_nm": 19, "median_speed_km_per_s": 2.9, "median_lifetime_ps": 5.3, "percent_of_heat_capacity_that_carries_half_the_heat": 3.4}, "frequency_below_which_heat_is_carried_cm-1": {"50%": 95, "90%": 180}, "percent_of_heat_by_frequency_cm-1": {"0 to 25": 5, "25 to 50": 13, "50 to 75": 18, "75 to 100": 18, "100 to 125": 14, "125 to 150": 11, "150 to 175": 9, "175 to 200": 3, "200 to 225": 4, "over 225": 4}, "percent_of_heat_by_branch": {"1": 25, "2": 26, "3": 25, "4": 6, "5": 5, "6": 5, "7 to 12": 8}, "modes_that_carry_the_most_heat": [{"branch": 3, "at": "q = (1/15, 1/7, 0)", "equivalent_wavevectors": 4, "frequency_cm-1": 42, "speed_km_per_s": 5.6, "lifetime_ps": 36, "percent_of_heat": 1.4}, {"branch": 3, "at": "q = (1/15, 1/7, 1/17)", "equivalent_wavevectors": 8, "frequency_cm-1": 55, "speed_km_per_s": 6.1, "lifetime_ps": 12, "percent_of_heat": 1.0}, {"branch": 3, "at": "q = (0, 1/7, 1/17)", "equivalent_wavevectors": 4, "frequency_cm-1": 38, "speed_km_per_s": 5.4, "lifetime_ps": 28, "percent_of_heat": 1.0}, {"branch": 1, "at": "q = (1/15, 0, 1/17)", "equivalent_wavevectors": 4, "frequency_cm-1": 22, "speed_km_per_s": 2.9, "lifetime_ps": 90, "percent_of_heat": 1.0}, {"branch": 3, "at": "q = (1/15, 0, 0)", "equivalent_wavevectors": 2, "frequency_cm-1": 32, "speed_km_per_s": 5.7, "lifetime_ps": 36, "percent_of_heat": 0.9}, {"branch": 1, "at": "q = (1/15, 1/7, 1/17)", "equivalent_wavevectors": 8, "frequency_cm-1": 26, "speed_km_per_s": 2.8, "lifetime_ps": 49, "percent_of_heat": 0.9}, {"branch": 1, "at": "q = (1/15, 0, 0)", "equivalent_wavevectors": 2, "frequency_cm-1": 19, "speed_km_per_s": 3.3, "lifetime_ps": 99, "percent_of_heat": 0.9}, {"branch": 2, "at": "q = (0, 1/7, 0)", "equivalent_wavevectors": 2, "frequency_cm-1": 15, "speed_km_per_s": 3.2, "lifetime_ps": 130, "percent_of_heat": 0.9}], "heat_capacity_weighted_anharmonic_linewidth_percent_of_frequency": 1.2, "cubic_forces_at_classical_thermal_displacements_percent_of_harmonic": 20, "four_phonon_percent_of_heat_carrying_phonons_scattering": 16, "tunnelling_percent_of_conductivity": 2}, "ground_state": {"method": "r²SCAN", "program": "dft", "energy_above_hull_meV_per_atom": 0, "magnetic_order": "none"}, "notes_on_the_results": {"notes": ["The conductivity would be 27% higher without four-phonon scattering, and 2% lower in the relaxation-time approximation.", "Our own correction for the longest sound waves, which phono3py's mesh samples poorly, gives 5% of the conductivity.", "A separate calculation of its harmonic spectrum, by frozen waves, found no imaginary mode at its own wavevectors."]}, "run_times": {"this_property": ["Drawing of randomly displaced supercells: 1 s on 4 vCPUs (AMD EPYC).", "r²SCAN single point, 120 runs: from 7 s (20 atoms, 45 k-points) to 65 s (32 atoms, 72 k-points) on 16 vCPUs, summing to 45 min.", "r²SCAN single point, 12 runs (16 atoms): from 24 s (48 k-points) to 47 s (60 k-points) on 4 vCPUs (AMD EPYC), summing to 6.8 min.", "phono3py and FourPhonon, phonon Boltzmann transport with three-phonon scattering and randomly sampled four-phonon processes, after a fit of force constants to given forces (4 atoms, 3,570 three-phonon q-points): 6.6 min on 16 vCPUs (AMD EPYC).", "Together these used 14 vCPU-hours."]}}